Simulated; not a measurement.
{"formula": "Ba3Ga4Sn7", "space_group": "C2/m", "property": "plasma frequency and Fermi velocity", "method": {"name": "r²SCAN", "program": "The DFT code and BoltzTraP2 26.3.1", "known_error": "In our tests on 28 metals, its plasma frequencies missed the measured ones by 13% in the median and were mostly too high, most of all in the magnets Fe and FeSn, at 1.7 and 2.6 times the measured."}, "notes": ["BoltzTraP2 interpolated the bands from 2974 irreducible k-points. The sums over the Fermi surface are at 300 K, without spin–orbit coupling. The plasma frequency is Drude's, unscreened. All electrons are taken to have one mean free path λ, which isn't calculated. Correlations that make electrons heavier are left out.", "The remaining notes are on the crystal's structure and ground state.", "r²SCAN puts grey tin, the reference for Sn, about 0.1 eV per atom too far below white tin, the metal (against the real difference in Mehl et al., arXiv:2010.07168). So a metal's formation energy can be about 0.1 eV too high for each Sn atom, as our fit to measured intermetallics also finds, with a wide scatter. That changes its energy above the hull only where elemental Sn is a competing phase."], "structure": {"cell": {"a": 18.579, "b": 4.896, "c": 10.567, "beta": 124.16}, "sites": [["Ba", "2a", 0, 0, 0], ["Ba", "4i", 0.3194, 0, 0.3106], ["Ga", "4i", 0.1483, 0, 0.8781], ["Ga", "4i", 0.3313, 0, 0.702], ["Sn", "2c", 0, 0, 0.5], ["Sn", "4i", 0.1562, 0, 0.4188], ["Sn", "4i", 0.3308, 0, 0.9644], ["Sn", "4i", 0.4922, 0, 0.7206]], "relaxed_in": "r²SCAN", "starting_structure": "a calculated one from the Alexandria database"}, "values": {"plasma_frequency_eV": 3.69, "rms_fermi_velocity_1e5_m_per_s": 6.71, "resistivity_times_mean_free_path_1e-16_ohm_m2": 26.9, "lowest_plasma_frequency_eV": 1.95, "highest_plasma_frequency_eV": 4.53, "resistivity_times_mean_free_path_along_best_axis_1e-16_ohm_m2": 19.5, "resistivity_times_mean_free_path_along_worst_axis_1e-16_ohm_m2": 71.9}, "ground_state": {"method": "r²SCAN", "program": "dft", "energy_above_hull_meV_per_atom": 96, "magnetic_order": "none"}, "notes_on_the_results": {"notes": ["The plasma frequency is 4.53 eV at 2° from the normal to the bc plane, 4.06 along b and 1.95 at 2° from c, with a root mean square of 3.69. On their own k-mesh, these sums have 0.33 states per eV and atom at the Fermi level.", "The resistivity times λ is 19.5 × 10⁻¹⁶ Ω m² at 2° from the normal to the bc plane, 21.5 along b and 71.9 at 2° from c, with a harmonic mean of 26.9."]}, "run_times": {"this_property": ["r²SCAN single point with band energies, 10 runs (14 atoms, 135 k-points): from 18 s (bands at 64 k-points) to 2.0 min (bands at 1,487 k-points) on 16 vCPUs, summing to 9.5 min.", "BoltzTraP2, band interpolation and Boltzmann transport, 5 runs (14 atoms, 8 bands): from 3 s (64 irreducible k-points) to 40 s (2,974 irreducible k-points) on 4 vCPUs (Intel Xeon), summing to 59 s.", "Together these used 2.6 vCPU-hours."]}}